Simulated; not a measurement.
{"title": "Diffusion of K through RuAl, by Ru vacancies", "series": ["Guests in RuAl, on the Ru site", "K in intermetallic compounds, on a host atom's site"], "method": "Plane-wave PAW DFT in our DFT code, in a neutral periodic cell of the ideal crystal, of fixed size, at 0 K, with no zero-point energy or spin–orbit coupling. The learned potential PET-MAD-S 1.6 proposed starting structures, and gives none of the values. r²SCAN relaxed them with quicker settings: a 2×2×2 k-mesh, a smearing of 0.2 eV, coarser grids, larger cores for a host's late metals, and plane waves that fade out around 390 eV. r²SCAN's energies are single points at those structures, on a 5×5×5 mesh (interpolated from a coarser one) with that cutoff at 450 eV and a search for lower electronic and magnetic states, and are extrapolated from a smearing of 0.1 eV to none. PBEsol, RPBE and optB86b-vdW gave single points on the coarse mesh, with spin only where r²SCAN has moments and with those structures stretched to each one's own lattice, and take r²SCAN's correction for the mesh.", "search": "The potential found 6 forms and tried 29 paths between them. r²SCAN then made 7 relaxations, screened the saddles that could matter by single points, and made 2 climbing-image elastic bands, from bent starts. No saddle's vibrations were calculated. The search allows one vacancy, within 5.4 Å of the guest, and at most one host atom on a wrong site, so it leaves out clusters of vacancies. This is diffusion through the perfect lattice, while in a real film grain boundaries are often much faster.", "definitions": "The migration barrier is the highest saddle of the lowest path found on which the guest can travel without end, over the defect's lowest form. The pair has to travel as a whole, so the vacancy must also get round the guest, or leave it and come back. A binding energy is positive where the two attract. The activation energies are the highest saddle over the lone guest on its site, with and without the cost of making the vacancy, and hold at low temperature while few guests are paired. But where a vacancy costs less than the binding energy, most guests on these sites are paired in equilibrium, so the one with equilibrium vacancies counts from the pair, and equals the migration barrier. Clusters aren't allowed for. A guest that prefers another sort of site has to pay that difference too. A removed host atom goes to a reservoir at either of two limits. Each is where the host meets that pure element (hexagonal close-packed Ru; face-centred cubic Al) or, if that comes first, where the other element's vacancies cost nothing. Each method has its own limits, which are named as in r²SCAN. These are outer bounds, which ignore antisites, the host's other compounds and any that the guest would form. A relaxation volume is by how much the defect would swell a free crystal, and directions are on the conventional cell's three axes.", "known_errors": "Against measurements, the main method's activation energies with equilibrium vacancies, taken at a pure element's chemical potential or midway between the two and not at these records' narrower limits, were 51% off on average (2.25 eV, and at worst 101% too high, for Mo in MoSi₂) for 10 cases in TiC, ZrC, NbC, NiAl, MoSi₂, TiSi₂, CoSi₂ and TiN, and 9 were too high. That misses our mark for the values. The other functionals erred alike. The cell's size and the search's limits explain a part. The rest, which wasn't tested, is probably that real samples are off stoichiometry, and diffuse by clusters of defects or along boundaries. So diffusion in a real film may be many decades faster. The barrier wasn't checked apart from the other terms. In tests, a final mesh 1.6 times as dense moved 9 barriers by 0.01 eV on average (0.4% of their size, and 0.03 eV at most), and 21 vacancies' formation energies by 0.03 eV on average (1.4% of their size, and 0.13 eV at most). Cells of twice the size moved 14 barriers by 0.09 eV on average (3.0% of their size, and 0.39 eV at most), and 12 vacancies' formation energies by 0.07 eV on average (2.3% of their size, and 0.29 eV at most). VASP in our DFT code's place moved 7 barriers by 0.01 eV on average (0.3% of their size, and 0.02 eV at most), and 4 vacancies' formation energies by 0.01 eV on average (0.3% of their size, and 0.02 eV at most). The search can miss a lower path or form. Of 53 routes that a test searched again, twice as hard and with other potentials, 4 ended with a saddle or a resting form over 0.1 eV lower, and 2 with one that much higher, by up to 23% of the barrier. Binding energies are less sure in proportion. The denser mesh moved 7 of them by 0.03 eV on average (9% of their size, and 0.06 eV at most), and the larger cells moved 10 by 0.04 eV (10%, and 0.14 eV at most).", "doubts": ["Some of these results are doubtful; see the notes after them."], "host": {"name": "RuAl", "structure": "CsCl type", "space_group": "Pm-3m (221)", "r²SCAN lattice constants, Å": [2.983, 2.983, 2.983], "r²SCAN bulk modulus, GPa": 220, "supercell": "108 sites, at least 12.66 Å from their images", "formation energy, eV per atom": {"r²SCAN": -0.71, "PBEsol": -0.63, "RPBE": -0.63, "optB86b-vdW": -0.63}, "r²SCAN mean Bader charges, e": {"Ru": -2.12, "Al": 2.12}, "r²SCAN chemical potentials, in eV from the pure elements'": {"Ru-rich": {"Ru": 0.0, "Al": -1.42}, "Al-rich": {"Ru": -1.42, "Al": 0.0}}}, "values": {"migration barrier, eV": {"r²SCAN": 2.48, "PBEsol": 2.58, "RPBE": 2.32, "optB86b-vdW": 2.38}, "vacancy's formation energy, eV": {"against pure Ru": {"r²SCAN": 1.78, "PBEsol": 1.76, "RPBE": 1.62, "optB86b-vdW": 1.69}, "Ru-rich": {"r²SCAN": 1.78, "PBEsol": 1.76, "RPBE": 1.62, "optB86b-vdW": 1.69}, "Al-rich": {"r²SCAN": 0.35, "PBEsol": 0.51, "RPBE": 0.35, "optB86b-vdW": 0.44}}, "activation energy with equilibrium vacancies, eV": {"Ru-rich": {"r²SCAN": 3.55, "PBEsol": 3.68, "RPBE": 3.28, "optB86b-vdW": 3.45}, "Al-rich": {"r²SCAN": 2.48, "PBEsol": 2.58, "RPBE": 2.32, "optB86b-vdW": 2.38}}, "binding energy of the lowest pair, eV": {"r²SCAN": 0.7, "PBEsol": 0.67, "RPBE": 0.66, "optB86b-vdW": 0.63}, "activation energy at a fixed concentration of vacancies, eV": {"r²SCAN": 1.78, "PBEsol": 1.91, "RPBE": 1.66, "optB86b-vdW": 1.75}, "r²SCAN binding energy of a pair 5.17 Å apart, partly with the quicker settings, eV": 0.21, "the path's highest hop that moves the guest": {"in which": "the guest moves 2.34 Å", "its top over the lowest pair, eV": {"r²SCAN": 0.5, "PBEsol": 0.46, "RPBE": 0.42, "optB86b-vdW": 0.46}}, "directions": "That barrier is for travel in all three dimensions.", "agreement": "r²SCAN, PBEsol, RPBE and optB86b-vdW put the migration barrier from 2.32 to 2.58 eV, a spread of 10% of r²SCAN's value."}, "rates": {"about": "Each is log₁₀ of a rate in s⁻¹, as ν exp(−E/kT) with that functional's energy. ν is 3.7 THz, the frequency in a sine-shaped well of the limiting hop's r²SCAN height, length and mass. That leaves out the entropy and the number of equivalent hops, which can add two or more decades, and an error of 0.1 eV is 0.75 decades at 400 °C.", "one pair's passages over the highest saddle": {"100 °C": {"r²SCAN": -20.9, "PBEsol": -22.3, "RPBE": -18.8, "optB86b-vdW": -19.6}, "400 °C": {"r²SCAN": -6.0, "PBEsol": -6.7, "RPBE": -4.8, "optB86b-vdW": -5.3}, "800 °C": {"r²SCAN": 0.9, "PBEsol": 0.5, "RPBE": 1.7, "optB86b-vdW": 1.4}}}, "the lowest form, in r²SCAN": {"form": "The guest is on a site of Ru, 0.32 Å from its centre. Empty site: Ru (2.7 Å from the guest).", "guest's nearest atoms' distances, Å": {"Al": [2.73, 2.73, 2.73, 2.73, 2.95, 2.96, 2.96, 2.96], "Ru": [2.98, 2.98, 2.98, 2.98, 3.27]}, "guest's Bader charge, e": 0.48, "guest's Bader volume, Å³": 13.9, "guest's moment, μB": 0.0, "relaxation volume, Å³": 14.1, "atoms around the guest (x y z from it, Å)": "Al 1.71 -1.71 1.26; Al 1.71 1.71 1.26; Al -1.71 1.71 1.26; Al -1.71 -1.71 1.26; Al -1.59 -1.59 -1.91; Al 1.59 -1.59 -1.91; Al 1.59 1.59 -1.91; Al -1.59 1.59 -1.91; Ru 0.00 2.96 -0.31; Ru 0.00 -2.96 -0.31; Ru -2.96 0.00 -0.31; Ru 2.97 0.00 -0.31; Ru 0.00 0.00 -3.27"}, "the highest saddle, in r²SCAN": {"on a hop in which": "an atom of Ru moves 2.95 Å", "that atom's nearest atoms' distances, Å": {"Al": [2.37, 2.37, 2.41, 2.42]}, "guest's nearest atoms' distances, Å": {"Al": [2.75, 2.75, 2.76, 2.76, 2.87, 2.87, 2.91, 2.91], "Ru": [2.91, 3.0, 3.0, 3.0, 3.08, 3.21]}, "guest's Bader charge, e": 0.47, "guest's Bader volume, Å³": 13.4, "guest's moment, μB": 0.0, "relaxation volume, Å³": 17.2, "atoms around the guest (x y z from it, Å)": "Al 1.46 -1.69 -1.61; Al 1.46 1.69 -1.61; Al 1.27 -1.77 1.69; Al 1.28 1.77 1.70; Al -1.78 1.60 -1.58; Al -1.78 -1.60 -1.58; Al -1.74 1.62 1.67; Al -1.74 -1.62 1.67; Ru -0.13 0.00 -2.91; Ru -0.17 2.99 0.03; Ru -0.10 0.00 3.00; Ru -0.17 -3.00 0.03; Ru -3.08 0.00 0.06; Ru 2.89 -0.01 1.41"}, "path": {"about": "Energies here are r²SCAN's with the quicker settings, over form A, which is the lowest with the final ones. These hops can be repeated without end, and each round advances the guest by 2.11 Å along [1 0 -1] on average.", "forms": {"A": {"energy, eV": 0.0, "form": "The guest is on a site of Ru, 0.32 Å from its centre. Empty site: Ru (2.7 Å from the guest)."}, "B": {"energy, eV": 0.68, "form": "The guest is on a site of Ru, 0.02 Å from its centre. Empty site: Ru (4.2 Å from the guest)."}}, "hops": [{"from": "A", "to": "B", "in which": "an atom of Ru moves 2.95 Å", "top, eV": 2.53}, {"from": "B", "to": "A", "in which": "an atom of Ru moves 2.95 Å", "top, eV": 2.53}, {"from": "A", "to": "A", "in which": "the guest moves 2.34 Å", "top, eV": 0.5}]}, "notes_on_the_results": {"doubts": ["In r²SCAN the guest and a vacancy on the Ru sites still attract by 0.21 eV when 5.17 Å apart. If that comes from the cell's size, that site's solution, binding and activation energies are off by up to as much.", "A host atom's hop limits the path, and atoms can take wrong sites well under its top. Cycles with two host atoms on wrong sites weren't tried, so the barrier is an upper bound."]}, "run_times": ["r²SCAN relaxation of the perfect supercell, in our DFT code (108 atoms): 33 s on 16 vCPUs (AMD EPYC).", "r²SCAN single points at the full cutoff, on the fine mesh with a search for lower electronic states, and on the coarse mesh, in our DFT code, 2 runs (107 to 108 atoms): 848 to 963 s each on 16 vCPUs (AMD EPYC).", "single points in PBEsol, RPBE, optB86b-vdW, in our DFT code, 2 runs (107 to 108 atoms): 70 to 76 s each on 8 vCPUs (AMD EPYC).", "relaxations of a reference crystal or molecule in each functional, in our DFT code, 8 runs (1 to 2 atoms): 5 to 15 s each on 8 vCPUs (AMD EPYC).", "a search for forms and paths with the learned potential PET-MAD-S 1.6, which only proposes structures (107 atoms): 337 s on 8 vCPUs (Intel Xeon).", "a stretch of the search for the lowest path, which is many r²SCAN relaxations and elastic bands, in our DFT code (107 atoms): 42 s on one H100.", "r²SCAN single points at the full cutoff, on the fine mesh with a search for lower electronic states, and on the coarse mesh, in our DFT code, 4 runs (107 to 108 atoms): 44 to 52 s each on one H100.", "single points in PBEsol, RPBE, optB86b-vdW, in our DFT code, 2 runs (107 to 108 atoms): 10 to 17 s each on one H100.", "a search for single sites' forms with the learned potential PET-MAD-S 1.6, which only proposes structures, 2 runs (107 to 108 atoms): 85 to 161 s each on 4 vCPUs (AMD EPYC).", "r²SCAN relaxations of one site, in our DFT code, 2 runs (107 to 108 atoms): 70 to 77 s each on 8 vCPUs (AMD EPYC, Intel Xeon Platinum 8488C)."]}